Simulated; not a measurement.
{"material": "amorphous Si₀.₈Ti₀.₂O₂ on monolayer MoTe₂", "family": "amorphous insulators on monolayer channels", "design": {"channel": "MoTe2", "host": "Si", "guest": "Ti", "share": 0.2, "nitrogen": 0}, "what": "one cell of amorphous Si₀.₈Ti₀.₂O₂", "formula": "Ti8O80Si32", "method": "Quenched from the melt with the learned potential PET-MAD, which also gave the vibrations, and relaxed with its cell in r²SCAN (our DFT code). The gap with vibrations is from one snapshot, so its difference from the gap at rest is noisy. A gap is at Γ. It passes over one filled level for every 20 anions, and up to as many empty ones that are spread over fewer than ten atoms. The optical permittivity is from r²SCAN in VASP.", "check_against_measurements": {"summary": "This method failed its check, against 20 barriers for holes by photoemission on MoS₂ and WS₂ of one or more layers. A change of insulator was 1.31 eV off (root mean square), where 0.5 was allowed and predicting no change gives 1.28. The values were 1.0 eV off, and the worst, one each of TiO₂ and ZnO, 2.5 eV. Three changes of channel on silica were 0.95 eV off, against 0.57. Six conduction edges by internal photoemission were from 0.4 eV too low to 1.4 eV too high. These figures are from before hydrogen was tethered to the anions in the melt. The channel's gap, which the barrier for electrons subtracts, is unchecked, as are the density, the permittivity and the bonds.", "properties": {}}, "caveats": ["By our own rule, a cell is partly crystallised if its cations' strongest Bragg peak is over half a perfect crystal's. Glassy ones have 0.15 to 0.4 of it, and some lie between.", "The hybrid's gaps of these glasses can miss those of real films by about 2 eV either way. Silica's is 9.9 eV against a measured 8.9 (Afanas'ev and Stesmans, 2000)."], "quench_ps": 13.8, "partly_crystallised": false, "density_g_cm3": 2.37, "optical_permittivity_zz": 2.432, "gap_ev": {"r2scan": 4.71, "hse06": 6.052, "dielectric_dependent_pbe0": 8.572, "dielectric_dependent_pbe0_with_vibrations": 7.968}, "cations": {"Si": {"anions_around": 4.0, "median_bond_angstrom": 1.618}, "Ti": {"anions_around": 4.375, "median_bond_angstrom": 1.82}}, "largest_force_left_ev_angstrom": 0.025, "structure_from_learned_potential": {"lattice_angstrom": [[12.123, 0.0, 0.0], [0.0, 12.123, 0.0], [0.0, 0.0, 12.123]], "sites_fractional": [["O", 0.5775, 0.2181, 0.8374], ["Si", 0.3286, 0.9129, 0.226], ["O", 0.2939, 0.6464, 0.6889], ["O", 0.6706, 0.5239, 0.4511], ["Si", 0.787, 0.5965, 0.1947], ["O", 0.9691, 0.6647, 0.9455], ["Si", 0.5533, 0.345, 0.8661], ["O", 0.0187, 0.8182, 0.0873], ["O", 0.6565, 0.1026, 0.2795], ["Si", 0.7154, 0.895, 0.4975], ["O", 0.2364, 0.2914, 0.8728], ["O", 0.1619, 0.0098, 0.5972], ["O", 0.322, 0.5689, 0.0609], ["O", 0.1986, 0.147, 0.4401], ["O", 0.5262, 0.0078, 0.9918], ["O", 0.1129, 0.4426, 0.9714], ["O", 0.9342, 0.201, 0.1557], ["O", 0.4528, 0.6198, 0.8336], ["Si", 0.7945, 0.4838, 0.4203], ["Si", 0.8726, 0.6498, 0.8568], ["O", 0.7637, 0.9625, 0.8968], ["O", 0.7166, 0.1142, 0.7203], ["O", 0.0061, 0.0727, 0.3157], ["O", 0.2628, 0.7174, 0.8912], ["O", 0.544, 0.1736, 0.6211], ["Si", 0.7529, 0.4653, 0.986], ["Ti", 0.3843, 0.6837, 0.1345], ["O", 0.2117, 0.8751, 0.7505], ["Si", 0.6105, 0.2104, 0.2141], ["Si", 0.0591, 0.9258, 0.0214], ["O", 0.1878, 0.1982, 0.2152], ["Si", 0.2564, 0.8503, 0.8727], ["O", 0.3021, 0.622, 0.4706], ["Si", 0.7201, 0.8378, 0.9094], ["Si", 0.2493, 0.3151, 0.2053], ["O", 0.5257, 0.7328, 0.1104], ["O", 0.5675, 0.3044, 0.3], ["Si", 0.4401, 0.1701, 0.5396], ["O", 0.1596, 0.5084, 0.5826], ["Ti", 0.6216, 0.648, 0.5168], ["O", 0.9093, 0.0483, 0.7473], ["O", 0.9765, 0.9561, 0.9226], ["O", 0.8154, 0.3862, 0.6615], ["Ti", 0.4455, 0.9252, 0.4625], ["O", 0.5098, 0.6891, 0.4236], ["Ti", 0.1887, 0.5034, 0.0875], ["O", 0.6474, 0.3973, 0.9439], ["Si", 0.8223, 0.0775, 0.6501], ["O", 0.548, 0.4168, 0.7538], ["Si", 0.3324, 0.2761, 0.964], ["Si", 0.4444, 0.0838, 0.0652], ["O", 0.8185, 0.5144, 0.2943], ["O", 0.3387, 0.8895, 0.5619], ["O", 0.3342, 0.1424, 0.6158], ["O", 0.7059, 0.6969, 0.2295], ["Si", 0.1097, 0.3853, 0.6223], ["Si", 0.2234, 0.633, 0.5775], ["O", 0.8702, 0.5532, 0.5094], ["O", 0.9968, 0.3635, 0.5554], ["O", 0.5096, 0.1769, 0.1337], ["O", 0.0894, 0.4012, 0.7542], ["O", 0.8138, 0.3531, 0.4456], ["Si", 0.6452, 0.7806, 0.143], ["O", 0.1653, 0.2608, 0.6146], ["O", 0.7233, 0.7621, 0.5115], ["O", 0.4154, 0.88, 0.3229], ["O", 0.0484, 0.0237, 0.1121], ["O", 0.4388, 0.3482, 0.9317], ["O", 0.288, 0.333, 0.0771], ["O", 0.7083, 0.2512, 0.1327], ["Si", 0.7226, 0.9879, 0.26], ["Si", 0.999, 0.6882, 0.0737], ["Si", 0.5047, 0.9402, 0.8778], ["O", 0.8655, 0.1822, 0.5772], ["O", 0.1077, 0.6242, 0.112], ["O", 0.3034, 0.8089, 0.1463], ["O", 0.7234, 0.5278, 0.0994], ["O", 0.3602, 0.1477, 0.9823], ["O", 0.5926, 0.8392, 0.8679], ["O", 0.642, 0.9035, 0.1952], ["Si", 0.1725, 0.4092, 0.8573], ["Si", 0.5878, 0.1306, 0.738], ["O", 0.7926, 0.9683, 0.5795], ["Si", 0.2158, 0.8826, 0.6172], ["Ti", 0.8304, 0.5367, 0.6516], ["O", 0.5844, 0.9169, 0.5175], ["O", 0.5022, 0.5982, 0.6087], ["O", 0.6966, 0.6034, 0.6743], ["O", 0.3733, 0.6307, 0.2691], ["O", 0.4435, 0.0735, 0.4468], ["O", 0.7836, 0.5546, 0.8917], ["O", 0.5225, 0.0202, 0.773], ["O", 0.267, 0.5012, 0.8379], ["O", 0.8551, 0.3819, 0.0056], ["O", 0.1655, 0.7605, 0.5716], ["O", 0.8589, 0.1456, 0.9423], ["O", 0.1748, 0.425, 0.2178], ["Si", 0.2078, 0.1381, 0.573], ["Si", 0.4559, 0.3486, 0.3627], ["Si", 0.8771, 0.0307, 0.8764], ["Ti", 0.1551, 0.0903, 0.3124], ["O", 0.8353, 0.0098, 0.189], ["O", 0.438, 0.2876, 0.4792], ["O", 0.7231, 0.7891, 0.0335], ["O", 0.2186, 0.9583, 0.2862], ["O", 0.8996, 0.6481, 0.1502], ["O", 0.1792, 0.9078, 0.9658], ["O", 0.8008, 0.7606, 0.8367], ["Si", 0.953, 0.0739, 0.1937], ["Si", 0.8724, 0.3148, 0.5613], ["O", 0.9252, 0.609, 0.7412], ["O", 0.3759, 0.0115, 0.151], ["Si", 0.4091, 0.6039, 0.3939], ["Ti", 0.555, 0.5643, 0.7359], ["Si", 0.3197, 0.6208, 0.8165], ["Ti", 0.8354, 0.2426, 0.0546], ["O", 0.3807, 0.8958, 0.8823], ["O", 0.454, 0.478, 0.3901], ["O", 0.7547, 0.9332, 0.3759], ["O", 0.3538, 0.3162, 0.2849]]}, "structure_after_r2scan": {"lattice_angstrom": [[12.441, -0.293, 0.287], [-0.293, 11.56, -0.102], [0.287, -0.102, 12.495]], "sites_fractional": [["O", 0.56, 0.2156, 0.8211], ["Si", 0.3317, 0.9148, 0.2316], ["O", 0.3014, 0.6382, 0.6876], ["O", 0.6763, 0.5138, 0.4593], ["Si", 0.7766, 0.5915, 0.1928], ["O", 0.9592, 0.6461, 0.938], ["Si", 0.5574, 0.3444, 0.8685], ["O", 0.0058, 0.8194, 0.063], ["O", 0.6603, 0.1164, 0.2774], ["Si", 0.7133, 0.8986, 0.487], ["O", 0.2451, 0.2741, 0.8875], ["O", 0.1692, 0.9977, 0.5989], ["O", 0.3131, 0.577, 0.0644], ["O", 0.1876, 0.1443, 0.4439], ["O", 0.5302, 0.004, 0.9904], ["O", 0.1219, 0.4256, 0.9813], ["O", 0.9506, 0.2204, 0.1503], ["O", 0.4455, 0.634, 0.8286], ["Si", 0.7999, 0.4877, 0.418], ["Si", 0.8625, 0.6459, 0.8573], ["O", 0.7678, 0.9721, 0.9109], ["O", 0.6987, 0.0973, 0.7165], ["O", 0.0078, 0.0743, 0.3009], ["O", 0.2453, 0.7081, 0.8828], ["O", 0.5346, 0.1584, 0.6151], ["Si", 0.7464, 0.4599, 0.9888], ["Ti", 0.384, 0.6828, 0.1464], ["O", 0.2376, 0.8828, 0.7523], ["Si", 0.6234, 0.2224, 0.2063], ["Si", 0.0549, 0.9332, 0.0034], ["O", 0.2004, 0.1988, 0.2233], ["Si", 0.2585, 0.8483, 0.8734], ["O", 0.2989, 0.6088, 0.4774], ["Si", 0.7198, 0.8407, 0.9161], ["Si", 0.2624, 0.3232, 0.2093], ["O", 0.5243, 0.7324, 0.1186], ["O", 0.5754, 0.3228, 0.2852], ["Si", 0.4421, 0.1634, 0.5295], ["O", 0.1569, 0.4972, 0.6006], ["Ti", 0.6134, 0.6411, 0.5129], ["O", 0.893, 0.0525, 0.7439], ["O", 0.9829, 0.9669, 0.9052], ["O", 0.7913, 0.4023, 0.6456], ["Ti", 0.4512, 0.9029, 0.4578], ["O", 0.4979, 0.7058, 0.4378], ["Ti", 0.1811, 0.5064, 0.0927], ["O", 0.6536, 0.3694, 0.9493], ["Si", 0.8087, 0.0722, 0.6515], ["O", 0.5696, 0.4358, 0.7722], ["Si", 0.3405, 0.2743, 0.972], ["Si", 0.4569, 0.085, 0.0685], ["O", 0.8101, 0.5156, 0.2926], ["O", 0.3456, 0.877, 0.5611], ["O", 0.3299, 0.1557, 0.5995], ["O", 0.6978, 0.6943, 0.2281], ["Si", 0.1004, 0.3736, 0.6439], ["Si", 0.2261, 0.622, 0.5872], ["O", 0.8714, 0.5699, 0.5], ["O", 0.9861, 0.3641, 0.5884], ["O", 0.5313, 0.1842, 0.1239], ["O", 0.0941, 0.3807, 0.7745], ["O", 0.8324, 0.3558, 0.4428], ["Si", 0.6434, 0.7806, 0.1462], ["O", 0.1496, 0.2465, 0.6225], ["O", 0.7155, 0.7582, 0.4869], ["O", 0.4083, 0.8696, 0.3217], ["O", 0.045, 0.0325, 0.0958], ["O", 0.4434, 0.355, 0.9324], ["O", 0.3003, 0.3355, 0.0834], ["O", 0.7288, 0.2613, 0.1328], ["Si", 0.7274, 0.0004, 0.2592], ["Si", 0.9866, 0.6816, 0.0608], ["Si", 0.5043, 0.9293, 0.8824], ["O", 0.8466, 0.184, 0.58], ["O", 0.0896, 0.6219, 0.1041], ["O", 0.3045, 0.8083, 0.1492], ["O", 0.7116, 0.5148, 0.1045], ["O", 0.3721, 0.1437, 0.9936], ["O", 0.5987, 0.835, 0.8702], ["O", 0.6466, 0.9086, 0.2], ["Si", 0.1795, 0.3908, 0.8679], ["Si", 0.5732, 0.1186, 0.7289], ["O", 0.7905, 0.9586, 0.576], ["Si", 0.2276, 0.8758, 0.6237], ["Ti", 0.8163, 0.5585, 0.6372], ["O", 0.5871, 0.921, 0.5113], ["O", 0.5021, 0.5833, 0.6107], ["O", 0.6887, 0.6327, 0.6641], ["O", 0.3698, 0.6269, 0.2788], ["O", 0.4405, 0.0581, 0.4433], ["O", 0.763, 0.5576, 0.8972], ["O", 0.5086, 0.0034, 0.7736], ["O", 0.2731, 0.4875, 0.8374], ["O", 0.8605, 0.4001, 0.0008], ["O", 0.1683, 0.7493, 0.588], ["O", 0.8766, 0.1604, 0.9386], ["O", 0.1837, 0.4307, 0.2217], ["Si", 0.2056, 0.1334, 0.5705], ["Si", 0.4673, 0.3549, 0.3562], ["Si", 0.8809, 0.0385, 0.8733], ["Ti", 0.1526, 0.0897, 0.3156], ["O", 0.8379, 0.0247, 0.185], ["O", 0.4583, 0.2823, 0.4649], ["O", 0.7161, 0.7881, 0.035], ["O", 0.2204, 0.9582, 0.2863], ["O", 0.8857, 0.6471, 0.1396], ["O", 0.1764, 0.9131, 0.9563], ["O", 0.805, 0.7672, 0.8448], ["Si", 0.9595, 0.0858, 0.1842], ["Si", 0.8642, 0.3214, 0.5641], ["O", 0.9071, 0.6072, 0.739], ["O", 0.3926, 0.0169, 0.1634], ["Si", 0.4055, 0.6089, 0.3993], ["Ti", 0.554, 0.5827, 0.7373], ["Si", 0.3167, 0.6171, 0.8127], ["Ti", 0.8542, 0.2554, 0.0539], ["O", 0.3829, 0.8776, 0.9004], ["O", 0.4679, 0.4888, 0.3946], ["O", 0.7573, 0.9506, 0.3727], ["O", 0.3632, 0.33, 0.2851]]}, "run_times": ["r²SCAN and HSE06 on the channel in our DFT code, 2 runs (3 to 12 atoms): 17 to 235 s each on 16 vCPUs (AMD EPYC, Intel Xeon).", "melt, quench and vibrations of the glass with PET-MAD, 6 runs (120 atoms): 1,881 to 2,859 s each on 4 vCPUs (AMD EPYC).", "r²SCAN relaxation of the glass in our DFT code, 6 runs (120 atoms): 203 to 392 s each on 16 vCPUs (AMD EPYC).", "levels of the glass in our DFT code, once with HSE06 and twice with dielectric-dependent PBE0, 6 runs (120 atoms): 291 to 526 s each on 16 vCPUs (AMD EPYC, Intel Xeon).", "melt and quench of the film with PET-MAD, 16 runs (162 atoms): 2,437 to 8,293 s each on 4 vCPUs (AMD EPYC).", "relaxation of the sheet on the film with PET-MAD and D3, 16 runs (198 atoms): 532 to 1,060 s each on 4 vCPUs (AMD EPYC).", "r²SCAN+rVV10 relaxation of the stack in our DFT code, 16 runs (198 atoms): 106 to 205 s each on 16 vCPUs (AMD EPYC, Intel Xeon)."]}